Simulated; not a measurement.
{"fragment": "CH3OH", "formula": "CH4O", "face": "IrSi(011)", "about": "Part of a network of reactions for the thermal atomic layer deposition of IrSi on itself. The slab was cut from the crystal at rev-vdW-DF2's lattice (a = 5.556, b = 3.295, c = 6.265 Å), and is 7.4 Å thick, with its lowest 50% of atoms held and Si outermost. In rev-vdW-DF2 it had the lowest surface energy, by only 1 to 3%, of 38 endings of 9 low-index faces that aren't polar, each in its smallest cell, at chemical potentials midway between those of the film's equilibria with its two neighbouring solids. In rev-vdW-DF2's tests of this slab with Cl, CO and an adatom, a finer k-mesh than the energies' moved an energy of adsorption by up to 0.03 eV (1.6%), and more held layers by 0.07 eV (4.1%), where the percentages are of those energies' mean size.", "method": "Plane-wave PAW DFT. rev-vdW-DF2 made the structures and vibrations, from starts that learned potentials proposed, and r²SCAN+rVV10, optB88-vdW and RPBE are single points on those structures. optB88-vdW is close kin to rev-vdW-DF2, so their agreement shows little, and RPBE has no dispersion, so it binds large fragments too weakly. A star marks what is adsorbed. Each fragment is alone in its cell on a clean face, where a film that grows is crowded and rough. Energies are electronic, with no zero-point energy unless they say so. The slab is Ir48Si48, with its lowest 48 atoms held, in a cell of 1.57 nm² by 25 Å, with a dipole correction. Its k-mesh is 2×2 shifted for structures and 2×2 shifted for energies, which are extrapolated from a Gaussian smearing of 0.2 eV. Each energy had a search for lower electronic states. rev-vdW-DF2's also tested for a magnet, and the other methods have spin only where it found one. Free molecules and solids were relaxed in rev-vdW-DF2 too, in cells and meshes of their own, and each method has one cutoff for them and the slab. Atoms count as bonded within 1.22 times the sum of their covalent radii plus 0.1 Å, and hollows of different stacking aren't told apart. Wavenumbers are with the slab held still, so by the reduced mass the stretch of a bond to one of its atoms is too low, by up to about half where that atom is much the lighter.", "search": "The learned potential PET-MAD relaxed 40 starts, which were made by docking it at random sites. It then tried 16 changes to the lowest. Another learned potential relaxed 96 more starts. DFT relaxed 5 of the proposed structures.", "known_errors": ["Against 9 binding energies of H, O and small molecules on Ru, Rh and Ir, derived from measurements, the mean absolute error was 0.33 eV (29% of the mean size) in rev-vdW-DF2, 0.49 (43%) in r²SCAN+rVV10, 0.33 (29%) in optB88-vdW and 0.29 (25%) in RPBE. In rev-vdW-DF2, all of them were too strong. RPBE's error is mostly that of NH₃ and two alkanes, which it binds too weakly or not at all. In rev-vdW-DF2, 7 differences between them of over 0.2 eV (0.61 on average) were 25% off, and 100% had the right sign. So rev-vdW-DF2 missed our pass mark (0.2 eV and 25%, with differences under 50% off and 85% right in sign). Trends between faces are barely tested. No measured case had a halogen, a precursor or a large ligand, or was on Mo or a compound.", "A random 75 early fragments were searched again, about three times as hard and from another seed. In rev-vdW-DF2 that found a state over 0.1 eV lower (3% of a mean formation energy) in 6 of them, by at most 0.8 eV. The larger ones among them had had about 50 to 65 starts on PET-MAD, where later ones have 112."], "adsorption_energy_eV": {"reaction": "CH3OH(g) → CH3OH*", "rev-vdW-DF2": -0.98, "r²SCAN+rVV10": -1.19, "optB88-vdW": -0.95, "RPBE": -0.39, "range": "0.80 eV, 91% of their mean size (0.24 eV without RPBE)", "signs": "agree"}, "formation_energy_eV": {"reaction": "CH4(g) + H2O(g) → CH3OH* + H2(g)", "rev-vdW-DF2": 0.2, "r²SCAN+rVV10": 0.08, "optB88-vdW": 0.2, "RPBE": 0.9, "range": "0.82 eV, 238% of their mean size (0.12 eV without RPBE)", "signs": "agree"}, "desorption": {"about": "Whole, by detailed balance with an ideal gas, assuming that every collision sticks with no barrier, on 15 sites a nm². It may react sooner. The adsorbate's atoms vibrate harmonically on a rigid slab, with imaginary modes and those under 50 cm⁻¹ raised to that, which understates the entropy of what is loosely bound.", "°C": [200, 300, 400], "rev-vdW-DF2_zero_point_change_on_adsorbing_eV": 0.05, "free_energy_of_adsorption_at_10_Pa_eV": {"rev-vdW-DF2": [0.24, 0.48, 0.71], "r²SCAN+rVV10": [0.02, 0.26, 0.5], "optB88-vdW": [0.26, 0.5, 0.74], "RPBE": [0.83, 1.07, 1.31]}, "log10_rate_constant_per_s": {"rev-vdW-DF2": [6.7, 8.3, 9.4], "r²SCAN+rVV10": [4.4, 6.4, 7.8], "optB88-vdW": [6.9, 8.5, 9.6], "RPBE": [13.0, 13.5, 13.9], "range": [8.6, 7.1, 6.1], "range_without_RPBE": [2.5, 2.1, 1.8]}}, "in_rev-vdW-DF2": {"bonded": "O to 1 Si", "bonds_to_the_slab_Å": {"O5–Si(s)": [1.93]}, "own_bonds_Å": {"C1–H2": 1.09, "C1–H3": 1.1, "C1–H4": 1.1, "C1–O5": 1.47, "O5–H6": 0.99}, "bader_charge_e": -0.06, "bader_charges_e": {"C1": 0.39, "H2": 0.06, "H3": 0.06, "H4": 0.05, "O5": -1.2, "H6": 0.57}, "work_function_eV": {"clean": 4.95, "with_it": 4.35}, "largest_move_of_a_slab_atom_Å": 0.06, "wavenumbers_cm-1": "63 88 98 159 206 317 614 904 1061 1131 1288 1408 1430 1437 2960 3053 3082 3285", "poses_and_their_eV_above_it_on_the_structures_mesh": [["O to 1 Si", 0.0], ["O to 1 Si", 0.04]], "structure_Å": "C1 0.00 0.00 2.62; H2 -0.10 -1.09 2.62; H3 -0.86 0.46 2.11; H4 0.13 0.38 3.63; O5 1.23 0.29 1.87; H6 1.35 1.27 1.75; Si(s) 1.44 -0.24 0.03"}, "run_times": ["a search for a fragment's poses with the learned potential PET-MAD (102 atoms): 242 s on 16 vCPUs (AMD EPYC).", "relaxations with a learned potential, and not DFT (102 atoms): 19 s on one shared H100.", "rev-vdW-DF2 relaxation of a slab, 6 runs (96 to 102 atoms): 55 to 811 s each on 16 vCPUs (AMD EPYC, Intel Xeon).", "rev-vdW-DF2 single point on a slab, with a search for lower electronic states, 3 runs (96 to 102 atoms): 29 to 315 s each on 16 vCPUs (AMD EPYC).", "r²SCAN+rVV10 single point on a slab, with a search for lower electronic states, 2 runs (96 to 102 atoms): 116 to 149 s each on 16 vCPUs (AMD EPYC).", "optB88-vdW single point on a slab, with a search for lower electronic states, 2 runs (96 to 102 atoms): 31 to 52 s each on 16 vCPUs (AMD EPYC).", "RPBE single point on a slab, with a search for lower electronic states, 2 runs (96 to 102 atoms): 21 to 27 s each on 16 vCPUs (AMD EPYC).", "rev-vdW-DF2 force constants of an adsorbate by finite differences in the DFT code (102 atoms): 833 s on 16 vCPUs (AMD EPYC)."]}